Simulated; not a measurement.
{"material": "amorphous P₁₂Ge₁₁As₉Se₆₈", "nominal_atomic_percent": {"As": 9.0, "Ge": 11.0, "P": 12.0, "Se": 68.0}, "how_its_cells_were_made": "A learned potential (a NEP) cooled 6 melts of about 100 atoms (starting temperature 1200 K) at 0.7 K/ps, under 0.3 GPa, and another, PET-MAD, annealed them. VASP, in r²SCAN+rVV10 without spin, then relaxed each glass's atoms and volume at 0 K. The melts were cooled under a load, which was chosen to bring six trial glasses near their measured densities. So fast a quench leaves more disorder than a real glass has, and the composition may really crystallise or unmix.", "cell": "Number 5 of 6. One cell's values scatter about the glass's.", "atoms_in_the_cell": {"As": 9, "Ge": 11, "P": 11, "Se": 66}, "structure": {"method": "A learned potential's quench, last relaxed in r²SCAN+rVV10 by our DFT code.", "cubic_cell_side_angstrom": 14.3, "positions_angstrom": {"As": [[5.26, 12.41, 4.68], [5.88, 13.96, 8.36], [1.67, 5.83, 7.58], [4.14, 9.66, 10.12], [6.09, 3.51, 8.48], [10.98, 13.05, 4.31], [14.25, 9.33, 13.56], [0.6, 11.66, 5.17], [1.0, 6.32, 14.1]], "Ge": [[12.78, 0.39, 10.82], [5.24, 9.14, 2.79], [7.75, 5.48, 10.73], [4.99, 12.75, 11.39], [12.16, 3.74, 10.4], [13.44, 1.82, 2.18], [2.51, 2.6, 2.89], [10.82, 9.59, 4.14], [5.31, 0.05, 2.13], [6.21, 7.06, 0.74], [13.83, 13.08, 14.0]], "P": [[2.76, 9.0, 5.26], [11.15, 11.62, 1.14], [13.5, 9.77, 5.66], [11.13, 2.87, 4.32], [9.49, 5.69, 3.32], [7.46, 10.85, 9.41], [3.68, 3.6, 6.05], [9.54, 10.21, 0.53], [14.11, 11.95, 8.74], [8.74, 8.03, 12.7], [5.02, 4.85, 12.19]], "Se": [[6.82, 14.18, 3.92], [6.82, 11.2, 11.55], [2.08, 8.96, 9.05], [9.06, 6.71, 5.36], [6.99, 1.58, 7.34], [13.92, 13.16, 6.69], [1.86, 6.73, 9.79], [13.8, 6.08, 12.21], [10.74, 8.9, 13.39], [8.01, 12.81, 8.45], [9.76, 6.55, 11.26], [6.98, 3.65, 12.05], [3.8, 12.64, 2.73], [4.34, 12.83, 13.65], [13.32, 9.95, 8.28], [8.27, 3.83, 3.82], [10.0, 2.71, 10.33], [4.14, 1.43, 5.54], [13.56, 2.11, 9.36], [11.51, 1.61, 0.83], [14.06, 13.82, 1.97], [2.66, 10.98, 6.34], [13.64, 5.04, 7.34], [12.32, 5.76, 9.11], [0.31, 0.28, 12.34], [12.89, 10.29, 3.28], [8.12, 4.84, 8.49], [10.11, 3.49, 0.51], [9.18, 9.67, 9.41], [3.32, 3.81, 11.58], [2.86, 9.32, 3.03], [0.67, 8.06, 5.42], [12.15, 12.73, 9.67], [14.05, 7.86, 1.21], [2.79, 4.62, 4.27], [0.87, 3.19, 1.27], [10.95, 1.02, 7.14], [5.74, 6.72, 11.03], [4.26, 7.75, 6.04], [5.6, 9.33, 0.43], [6.41, 13.71, 0.13], [8.09, 3.0, 1.58], [9.65, 12.92, 2.24], [11.15, 7.78, 5.66], [8.35, 6.44, 0.01], [4.55, 5.51, 14.28], [9.46, 0.24, 5.48], [11.68, 4.96, 3.63], [5.7, 9.98, 8.25], [1.04, 11.28, 0.13], [10.79, 3.31, 6.54], [5.62, 0.58, 10.57], [9.31, 8.92, 2.42], [2.01, 1.02, 4.61], [3.14, 11.87, 10.24], [5.58, 4.69, 6.41], [9.99, 11.28, 5.57], [12.69, 4.03, 12.73], [10.71, 1.04, 11.86], [11.61, 12.48, 13.36], [2.45, 3.5, 7.89], [2.03, 8.21, 13.01], [13.33, 2.16, 4.52], [4.48, 2.22, 1.62], [5.89, 6.88, 3.09], [6.63, 10.5, 4.12]]}}, "density": {"method": "The volume that VASP's r²SCAN+rVV10 gave after the learned potential's quench.", "known_error": "It was about 4% under the measured density in 32 chalcogenide glasses and films.", "g_per_cm3": 3.99}, "thermal_conductivity": {"method": "Calculated by the harmonic theory of Allen and Feldman, in r²SCAN+rVV10 without spin, by our plane-wave PAW DFT code. That relaxed the cell's atoms again at its volume, to 0.003 eV/Å, and found its force constants by perturbation theory, at 300 eV and Γ. They were interpolated to 4×4×4 wavevectors, with the long-ranged forces of the Born charges. A mode's diffusivity sums its couplings to the others by the heat flux, and we gave that sum's delta function a Gaussian's standard deviation of 0.42 meV, which is four spacings of the lower half of the modes. The modes have Bose–Einstein statistics, and the structure is frozen at every temperature. Anharmonicity, the long free paths of sound waves, any electrons' heat and a film's interfaces are left out.", "known_error": "It usually reads low, and it failed its check on changes. For about 35 chalcogenide glasses and films at room temperature, it gave a median of about 0.75 of the measured value, and 0.6 to 1.15 for eight in ten. Most bulk selenides read about 0.7, as did Ge₂Sb₂Te₅, the best-measured film, while one laboratory's films and two Te-rich glasses mostly read high. It followed the changes among bulk Ge–Ga–Se glasses, but among like tellurides it did worse than assuming none. Other temperatures are unchecked, and many such glasses soften or crystallise below 600 K.", "cautions": ["Some of these results are doubtful; see the notes after them."], "at_300_k_w_per_m_k": 0.143, "along_x_y_and_z_at_300_k_w_per_m_k": [0.111, 0.163, 0.156], "by_temperature_w_per_m_k": {"100 K": 0.131, "150 K": 0.138, "200 K": 0.141, "250 K": 0.142, "300 K": 0.143, "400 K": 0.144, "500 K": 0.145, "600 K": 0.145}, "notes_on_the_results": {"cautions": ["In this cell, some interpolated modes away from Γ are imaginary, and are left out."]}}, "dielectric_response": {"method": "Perturbation theory in r²SCAN+rVV10 by our DFT code, on one shifted k-point, with the ions' part from the harmonic modes at Γ. One soft mode can dominate that part in a cell.", "known_error": "These weren't checked against measurements, and defect levels in a quenched cell's gap can inflate them. In 99 chalcogenide cells the electronic constant was a median 6% above that of a method in VASP, and the static one 9%.", "electronic_dielectric_constant": 6.84, "static_dielectric_constant": 22.1, "mean_born_charges_e": {"As": 1.48, "Ge": 2.49, "P": 1.59, "Se": -0.88}}, "run_times": ["r²SCAN+rVV10 relaxation, perturbation theory with a field and Allen–Feldman sums in our DFT code (97 atoms): 921 s on 16 vCPUs (AMD EPYC)."]}